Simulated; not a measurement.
{"formula": "Y8C3OSe4", "space_group": "R-3m", "property": "orbital make-up of the electronic states", "method": {"name": "r²SCAN, with Löwdin's projections of the states", "program": "our DFT code", "known_error": "In our tests on 61 crystals, our DFT code and VASP agreed within 0.05 eV on a centre and 1 point on a share nine times in ten, but another choice of orbitals often changes a share by 10 to 60% of itself, and typically moves a centre by 0.1 eV, or by 0.3 for an early metal's d and 0.7 for a metal's p."}, "notes": ["Our DFT code projects the states on free atoms' orbitals, made orthogonal by Löwdin's method, and our own script averages over energy, so counts and shares are approximate.", "A shell's centre is the mean energy of the middle 80% of its filled states, over all its element's atoms, and its marks are the means around their 10% and 90% points. Its count includes its share of the bonds, so a formally empty shell has one too.", "What a shell has below the lowest energy that is counted, as in the 2s bands of N, O and F, is left out, so its count can be short.", "Energies are from the Fermi level, and states are counted down to −12 eV. A shell may have gaps between its marks, so its centre is a mean and needn't be a level. Weight in a distant band can pull a mark far out, and the centre too.", "Densities of states are of both spins, and are converged to about 5%, except beside narrow peaks and in dips. Those at the Fermi level are averaged over about 0.1 eV, so beside a steep edge they take in its tail.", "The rest of the states lies in shells that aren't named, such as most elements' outer s, or in no orbital, as between the atoms. Most metals' empty p shells aren't projected on, so their neighbours' counts and shares take in part of that weight.", "The d shell of Y is wide enough to take in part of the neighbours' states, so its weight in the filled states and at the Fermi level can be too high.", "These states are calculated without spin–orbit coupling, which would split Se 4p."], "values": {"filled_shells": {"Y 4d": {"electrons_per_atom": 1.8, "centre_eV": -3.27, "lower_mark_eV": -7.4, "upper_mark_eV": -0.9}, "C 2p": {"electrons_per_atom": 3.4, "centre_eV": -2.2, "lower_mark_eV": -3.0, "upper_mark_eV": -1.7}, "O 2p": {"electrons_per_atom": 5.0, "centre_eV": -5.59, "lower_mark_eV": -6.0, "upper_mark_eV": -4.7}, "Se 4p": {"electrons_per_atom": 4.6, "centre_eV": -4.38, "lower_mark_eV": -5.6, "upper_mark_eV": -2.8}}, "states_at_the_fermi_level_per_eV_per_atom": 0.25, "mean_states_per_eV_per_atom_in_ranges_from_the_fermi_level": {"−1.5 to 0 eV": 0.097, "−0.3 to 0 eV": 0.21, "0 to 0.3 eV": 0.32, "0 to 1.5 eV": 0.3}, "shares_at_the_fermi_level_percent": {"Y 4d": 86, "Se 4p": 6, "C 2p": 5, "O 2p": 1, "the rest": 3}, "states_at_the_fermi_level_per_eV_per_atom_of_its_element": {"Y 4d": 0.44, "C 2p": 0.066, "O 2p": 0.031, "Se 4p": 0.056}}, "structure": {"cell": {"a": 7.481, "c": 19.541}, "sites": [["Y", "6c", 0, 0, 0.2354], ["Y", "18h", 0.1632, 0.8368, 0.0988], ["C", "9d", 0.5, 0, 0.5], ["O", "3b", 0, 0, 0.5], ["Se", "3a", 0, 0, 0], ["Se", "9e", 0.5, 0, 0]], "relaxed_in": "r²SCAN", "starting_structure": "a calculated one from the Alexandria database"}, "ground_state": {"method": "r²SCAN", "program": "our DFT code", "energy_above_hull_meV_per_atom": 23, "magnetic_order": "none"}, "notes_on_the_results": {"notes": ["Within 1.5 eV of the Fermi level the density of states, per eV and atom and averaged over about 0.1 eV, is highest (0.42) at the upper end of that range. Within 1.5 eV of the Fermi level it is lowest (0.008) at −1.10 eV."]}, "run_times": {"this_property": ["Our DFT code, r²SCAN single point with density of states (16 atoms, 6×6×6 k-mesh, 11×11×11 k-mesh for the density of states): 30 s on 16 vCPUs (AMD EPYC)."]}}